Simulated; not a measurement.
{"formula": "Nb3CSb", "space_group": "Cmcm", "property": "Mössbauer parameters", "of": {"nucleus": "121Sb"}, "method": {"name": "r²SCAN", "program": "dft", "known_error": "In our tests its isomer shifts missed 16 measured ones by 0.5 mm/s on average, and its quadrupole couplings missed 83 measured ones of various elements, three of them Sb's, by 10% in the median."}, "notes": ["The parameters are for atoms at rest. Velocities are for the γ ray of 37.13 keV. The coupling is eQVzz, for the ground level's tabulated quadrupole moment Q of −543 mb (Stone, IAEA, INDC(NDS)-0833, 2021).", "The isomer shift is against InSb, from the density at the nucleus by a straight line that is fitted to the measured shifts of 16 sites. In our tests that line put InSb itself at +0.47 mm/s, and not at zero. How well it ranks similar crystals hasn't been tested.", "Spin–orbit coupling is left out, which can move the gradients at and beside Sb. In our tests it moved some heavy elements' by next to nothing, and Bi's in Bi₂Se₃ by over half."], "structure": {"cell": {"a": 3.397, "b": 11.411, "c": 8.454}, "sites": [["Nb", "4c", 0, 0.0352, 0.25], ["Nb", "8f", 0, 0.3799, 0.049], ["C", "4a", 0, 0, 0], ["Sb", "4c", 0, 0.7396, 0.25]], "relaxed_in": "r²SCAN", "starting_structure": "a calculated one from the Open Quantum Materials Database"}, "values": {"sites": {"Sb": {"isomer_shift_mm_per_s": 2.13, "quadrupole_coupling_mm_per_s": 2.26, "Vzz_1e21_V_per_m2": -5.17, "asymmetry": 0.16, "Vzz_axis": "along c"}}}, "ground_state": {"method": "r²SCAN", "program": "dft", "energy_above_hull_meV_per_atom": 64, "magnetic_order": "none"}, "notes_on_the_results": {"notes": ["By Löwdin's projections, Sb's valence shell holds 1.43 s and 3.56 p electrons, of which the p orbital along the axis of Vzz holds 1.24 electrons, and the two across it 1.16 each on average. These counts move charge from anions to cations, so they compare only between sites with like neighbours, and to about 0.03 electron. In our tests an imbalance of under 0.2 electron followed the gradient poorly. In a few test crystals an s electron was worth about −19 mm/s of shift, and a p electron +1."]}, "run_times": {"this_property": ["r²SCAN single point with electric field gradients, 2 runs (10 atoms): 7 s (1,176 k-points) and 24 s (2,430 k-points) on 16 vCPUs.", "r²SCAN single point (10 atoms, 576 k-points): 39 s on 4 vCPUs (Intel Xeon).", "Together these used 11 vCPU-minutes."]}}